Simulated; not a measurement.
{"formula": "Tl3TmSb2Se6", "space_group": "C2/m", "property": "relaxed structure and formation energy", "method": {"name": "r²SCAN+rVV10", "program": "our DFT code"}, "notes": ["A learned potential took the relaxation's first steps, and DFT finished it. No distortion of lower symmetry was looked for, except any that an order of spins or orbitals brings, so the crystal may be unstable against one.", "The values with spin–orbit coupling rest on a further run, with no atom moved. All the others leave it out. In our tests on six compounds, our DFT code and VASP differed by 0.01 eV per atom on average in the coupling's effect on the formation energy.", "The hull is built from a list of measured and predicted phases of these elements, in the same method. Most of those were relaxed by a learned potential and then loosely by DFT, which in a few left the potential's cell as it was.", "A label such as Tl1 counts that element's sites, in the structure's order.", "Our list of phases has no other structure of this formula, so none was compared.", "Tm is calculated as trivalent, with its 4f electrons held in the core, so their moment and levels are left out. Its PAW file is pslibrary's, regenerated with an added f projector that was set by agreement with VASP.", "Holding 4f in the core leaves false steps in formation energy from one lanthanide to the next. The energy above the hull mostly cancels these steps. A frozen 4f shell overstates the lanthanides' contraction. In our r²SCAN tests against measured cells, insulators' volumes were typically 2% too large with Pr or Nd and 1 to 2% too small with Dy to Tm, against 0.5% too large with Y, La or Lu. Tm's empty 4f level may really lie below the conduction band, and narrow the gap.", "Without spin–orbit coupling, a narrow gap in r²SCAN+rVV10 of a compound of Sb, Te, Hg or Tl can be too wide as well as too narrow.", "With spin–orbit coupling a gap in r²SCAN+rVV10 is usually too narrow, so it needn't be nearer the real one than the gap without.", "Its values with spin–orbit coupling are our DFT code's without it, plus the changes that VASP finds in r²SCAN, since our DFT code can't add it with our PAW files that hold 4f electrons in the core."], "structure": {"cell": {"a": 7.169, "b": 12.42, "c": 7.945, "beta": 107.49}, "sites": [["Tl", "2a", 0, 0, 0], ["Tl", "4g", 0, 0.3336, 0], ["Tm", "2d", 0, 0.5, 0.5], ["Sb", "4h", 0, 0.1666, 0.5], ["Se", "4i", 0.2407, 0, 0.7072], ["Se", "8j", 0.2335, 0.3359, 0.7082]], "relaxed_in": "r²SCAN+rVV10", "before_relaxation": {"source": "a calculated one from the Alexandria database", "space_group": "C2/m", "cell": {"a": 7.28, "b": 12.61, "c": 8.034, "beta": 107.57}, "sites": [["Tl", "2a", 0, 0, 0], ["Tl", "4g", 0, 0.3334, 0], ["Tm", "2d", 0, 0.5, 0.5], ["Sb", "4h", 0, 0.1664, 0.5], ["Se", "4i", 0.2399, 0, 0.7052], ["Se", "8j", 0.2329, 0.3358, 0.7061]]}}, "values": {"formation_energy_eV_per_atom": -0.788, "energy_above_hull_meV_per_atom": 4, "band_gap_eV": 0.83, "gap_is_direct": false, "least_direct_gap_eV": 1.0, "density_g_per_cm3": 7.38, "volume_Å3_per_atom": 28.11, "magnetic_order_without_4f_moments": "none", "formation_energy_with_spin_orbit_eV_per_atom": -0.755, "band_gap_with_spin_orbit_eV": 0.66, "least_direct_gap_with_spin_orbit_eV": 0.85, "dimensions_of_bonding": 3, "is_polar": false, "nearest_neighbours_Å": {"Tm–Se": 2.83, "Sb–Se": 2.87, "Tl–Se": 3.24}, "neighbours": {"Tl1": "6 Se (4 at 3.24 and 2 at 3.29 Å) [TlSe₆ octahedron, angles 78 to 102°]", "Tl2": "6 Se (2 at 3.24, 2 at 3.25 and 2 at 3.29 Å) [TlSe₆ octahedron, angles 78 to 102°]", "Tm": "6 Se at 2.83 Å [TmSe₆ octahedron]", "Sb": "6 Se (2 at 2.87 and 4 at 2.88 Å) [SbSe₆ octahedron, angles 86 to 93°]", "Se1": "1 Tm at 2.83 Å, 2 Sb at 2.87 Å and 3 Tl (2 at 3.25 and 1 at 3.29 Å)", "Se2": "1 Tm at 2.83 Å, 2 Sb at 2.88 Å and 3 Tl (2 at 3.24 and 1 at 3.29 Å)"}, "lowest_mixture_of_other_formulas": [{"formula": "TlSbSe2", "space_group": "P2_1/m", "share_of_atoms": 0.667, "formation_energy_eV_per_atom": -0.389, "structure_is_from": "the Materials Project"}, {"formula": "TlTmSe2", "space_group": "R-3m", "share_of_atoms": 0.333, "formation_energy_eV_per_atom": -1.597, "structure_is_from": "the Materials Project"}], "energy_above_that_mixture_meV_per_atom": 4}, "notes_on_the_results": {"notes": ["Through its 6 Se, each Tl shares edges with 6 Tl, 2 Tm and 4 Sb, and corners with 2 Tm and 4 Sb. Through its 6 Se, Tm shares edges with 6 Tl and 6 Sb, and corners with 6 Tl. Through its 6 Se, Sb shares edges with 6 Tl, 3 Tm and 3 Sb, and corners with 6 Tl.", "The formation energy is relative to hcp Tl, hcp Tm (taken without spin, though weak 5d moments would lower that metal by about 25 meV per atom in r²SCAN with 4f frozen), rhombohedral Sb and trigonal Se.", "No moments survive from a start with parallel spins.", "The band gap is indirect, from the zone-boundary point k = (0, 0, 0.5) to the zone-boundary point k = (0, 1, 0). The least direct gap lies at the zone-boundary point k = (0, 1, 0). Here k is in the reciprocal axes of the conventional cell.", "In VASP's r²SCAN, the gap with spin–orbit coupling is 0.71 eV, against 0.87 eV without it. Its band edges weren't searched for again with spin–orbit coupling, so its gap with that may be too wide."], "on_the_method": {"known_error": "On compounds with a large volume per atom in our tests, it missed measured formation enthalpies by 0.06 eV per atom and volumes by 1.7% on average. Its competing phases and elements may have used any of our builds. Put on one zero, their energies agreed within 0.13 meV per atom in nine of ten, but about one magnetic run in fifty ended in another state."}}, "run_times": {"relaxation_and_ground_state": ["The learned potential PET-OMat, first guess at the structure, which DFT may not use (12 atoms): 11 s on 4 vCPUs (Intel Xeon).", "Our DFT code, r²SCAN+rVV10 single point (12 atoms, 30 k-points, spin-polarised): 25 s on 4 vCPUs (Intel Xeon).", "Our DFT code, r²SCAN+rVV10 relaxation, 2 runs (12 atoms): 17 s (30 k-points, 6 steps) and 17 s (108 k-points, 5 steps) on 16 vCPUs (Intel Xeon).", "Our DFT code, r²SCAN+rVV10 single point with band energies, 2 runs (12 atoms, 30 k-points): 9 s (bands at 46 k-points) and 11 s (bands at 69 k-points) on 16 vCPUs (Intel Xeon)."]}}